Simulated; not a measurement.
{"material": "amorphous Si₇₈Al₂₂ oxynitride with 21% N", "nominal_atomic_percent": {"Al": 8.12, "N": 13.25, "O": 49.85, "Si": 28.78}, "how_its_cells_were_made": "The learned potential PET-MAD-S 1.6 cooled 6 melts of about 101 atoms (starting temperature 3800 to 4400 K) at 83 to 96 K/ps, with its pressure corrected to DFT's, to 45% of their starting temperature, and then to 300 K in a few ps. VASP, in r²SCAN+rVV10 without spin, then relaxed each glass's atoms and volume at 0 K. Springs kept the hot anions from pairing. So fast a quench leaves more disorder than a real glass has, and the composition may really crystallise or unmix.", "cell": "Number 5 of 6. One cell's values scatter about the glass's.", "atoms_in_the_cell": {"Al": 8, "N": 14, "O": 51, "Si": 30}, "structure": {"method": "A learned potential's quench, last relaxed in r²SCAN+rVV10 by our DFT code.", "cubic_cell_side_angstrom": 10.978, "positions_angstrom": {"Al": [[1.32, 7.26, 0.22], [2.11, 8.06, 8.64], [3.51, 1.71, 10.65], [4.38, 6.37, 7.44], [6.2, 2.39, 2.19], [6.25, 8.58, 6.02], [3.33, 1.77, 2.71], [1.28, 10.71, 3.82]], "N": [[1.6, 9.86, 5.54], [0.77, 5.63, 0.99], [5.12, 4.6, 7.85], [9.59, 7.38, 2.78], [2.88, 2.49, 4.31], [10.91, 2.13, 8.76], [2.64, 0.09, 2.61], [7.24, 5.45, 7.15], [3.8, 10.87, 10.98], [9.49, 5.6, 5.3], [3.01, 9.6, 8.29], [9.12, 0.81, 7.81], [4.05, 5.25, 10.92], [3.09, 8.02, 10.42]], "O": [[0.74, 8.11, 7.34], [5.34, 6.74, 9.06], [5.44, 9.34, 9.46], [5.51, 9.32, 4.65], [8.35, 2.89, 9.42], [0.39, 5.45, 7.26], [9.72, 9.7, 6.33], [2.99, 6.46, 8.44], [0.84, 10.82, 7.77], [7.52, 6.95, 0.95], [10.89, 9.78, 3.27], [9.11, 1.22, 0.43], [4.7, 9.22, 2.08], [7.06, 2.24, 3.66], [3.66, 2.85, 1.23], [9.43, 3.61, 7.06], [7.65, 0.37, 5.55], [0.92, 3.46, 2.79], [0.34, 4.42, 9.73], [2.37, 3.61, 8.32], [5.16, 1.16, 5.08], [9.25, 9.59, 1.15], [0.69, 7.18, 9.45], [6.86, 2.82, 6.23], [7.7, 7.67, 5.68], [9.36, 6.98, 7.69], [10.85, 7.79, 5.07], [3.06, 0.83, 6.65], [1.88, 2.2, 10.46], [0.49, 1.25, 4.25], [7.39, 5.81, 3.25], [7.1, 8.47, 2.88], [7.76, 10.41, 10.09], [9.51, 3.83, 0.64], [0.57, 3.62, 5.43], [9.6, 6.22, 10.48], [4.17, 3.0, 6.56], [0.72, 5.87, 3.7], [5.35, 4.31, 2.4], [5.6, 4.84, 4.99], [4.45, 2.29, 9.28], [4.99, 1.04, 2.19], [4.98, 7.56, 6.49], [2.93, 5.11, 2.47], [10.39, 10.49, 9.89], [7.7, 7.88, 9.49], [7.23, 9.66, 7.5], [7.04, 2.76, 0.76], [7.27, 5.31, 9.95], [5.04, 6.91, 3.35], [0.63, 8.48, 1.14]], "Si": [[8.48, 2.68, 0.07], [8.06, 6.64, 10.48], [10.49, 4.52, 6.21], [6.71, 1.63, 5.09], [7.0, 9.33, 9.18], [3.95, 4.49, 1.38], [8.44, 6.45, 6.4], [10.65, 0.48, 8.61], [8.49, 10.66, 6.75], [3.91, 6.56, 9.99], [10.38, 8.84, 2.11], [9.34, 2.48, 8.2], [3.84, 9.61, 9.82], [7.94, 7.16, 2.49], [10.92, 6.8, 8.02], [5.83, 5.5, 3.52], [5.53, 8.52, 3.28], [10.34, 6.62, 4.14], [3.97, 10.62, 1.7], [1.19, 3.09, 9.34], [6.18, 4.28, 6.4], [9.14, 10.66, 10.93], [1.3, 5.01, 2.46], [3.95, 3.29, 8.15], [3.75, 1.8, 5.57], [0.21, 9.03, 5.98], [6.4, 5.49, 8.65], [2.24, 10.48, 7.01], [10.52, 4.96, 0.05], [1.16, 2.68, 4.24]]}}, "density": {"method": "The volume that VASP's r²SCAN+rVV10 gave after the learned potential's quench.", "known_error": "It was 4% from the measured density (root mean square) in 45 oxide glasses and dense films.", "g_per_cm3": 2.6}, "thermal_conductivity": {"method": "Calculated by the harmonic theory of Allen and Feldman, in r²SCAN+rVV10 without spin, by our plane-wave PAW DFT code. That relaxed the cell's atoms again at its volume, to 0.003 eV/Å, and found its force constants by perturbation theory, at 500 eV and Γ. They were interpolated to 4×4×4 wavevectors, with the long-ranged forces of the Born charges. A mode's diffusivity sums its couplings to the others by the heat flux, and we gave that sum's delta function a Gaussian's standard deviation of 1.5 meV, which is four spacings of the lower half of the modes. The modes have Bose–Einstein statistics, and the structure is frozen at every temperature. Anharmonicity, the long free paths of sound waves, any electrons' heat and a film's interfaces are left out.", "known_error": "It usually reads low, and it failed its check on films. For about 55 bulk oxide glasses at room temperature, it gave a median 0.8 of the measured value, and 0.65 to 1.1 for eight in ten. About a quarter of those were measured as diffusivities, which we multiplied by our own heat capacities. For 19 oxide and nitride films the median was 0.8 too, but that range was 0.5 to 1.6, and it predicted the changes between one laboratory's films no better than assuming none. In–Zn and In–Ga–Zn oxides read 0.45 to 0.75, and no oxide of Hf or Zr could be checked. Other temperatures are nearly unchecked, and the cold values can be much lower still, as Si₃N₄'s was at 100 K.", "at_300_k_w_per_m_k": 1.09, "along_x_y_and_z_at_300_k_w_per_m_k": [1.01, 1.1, 1.16], "by_temperature_w_per_m_k": {"100 K": 0.488, "150 K": 0.715, "200 K": 0.879, "250 K": 0.999, "300 K": 1.09, "400 K": 1.21, "500 K": 1.29, "600 K": 1.34}}, "dielectric_response": {"method": "Perturbation theory in r²SCAN+rVV10 by our DFT code, on a shifted 2×2×2 mesh, with the ions' part from the harmonic modes at Γ. One soft mode can dominate that part in a cell.", "known_error": "These weren't themselves checked against measurements. In 356 oxide cells both constants were a median 2% above those of a method in VASP, whose static constant erred by about 25% against measured oxides. That one was 1.6 to 1.8 times too high for five of nine films with much La or Zr, and only 0.4 to 0.6 of the four highest measured constants, those of Nb₂O₅, SrTa₂O₆, LaLuO₃ and a bismuth borate.", "electronic_dielectric_constant": 2.66, "static_dielectric_constant": 5.69, "mean_born_charges_e": {"Al": 2.63, "N": -2.07, "O": -1.76, "Si": 3.26}}, "run_times": ["r²SCAN+rVV10 relaxation, perturbation theory with a field and Allen–Feldman sums in our DFT code (103 atoms): 385 s on 16 vCPUs (AMD EPYC)."]}